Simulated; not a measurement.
{"step": "Al(N(CH3)2)2(acac)* → Al(N(CH3)2)2* + acac*", "abbreviations": {"acac": "acetylacetonate, C5H7O2"}, "face": "η₂-CuAl(001)", "about": "Part of a network of reactions for the thermal atomic layer deposition of CuAl on itself. The slab was cut from the crystal at rev-vdW-DF2's lattice (a = 12.064, b = 4.085, c = 6.914 Å), and is 11.3 Å thick, with its lowest 70% of atoms held and Al and Cu outermost. That cell is monoclinic, with β = 124.9°. In rev-vdW-DF2 it had the lowest surface energy of 43 endings of 6 low-index faces that aren't polar, each in its smallest cell, at chemical potentials midway between those of the film's equilibria with its two neighbouring solids. In rev-vdW-DF2's tests of this slab with Cl, CO and an adatom, a finer k-mesh than the energies' moved an energy of adsorption by up to 0.02 eV (1.6%), a wider cell (where the site was the same) by 0.01 eV (1.1%), and more held layers by 0.05 eV (3.6%), where the percentages are of those energies' mean size. The film is taken to be this form of the crystal, though it may grow in another, or be amorphous.", "method": "Plane-wave PAW DFT in our DFT code. rev-vdW-DF2 made the structures and vibrations, from starts that learned potentials proposed, and r²SCAN+rVV10, optB88-vdW and RPBE are single points on those structures. optB88-vdW is close kin to rev-vdW-DF2, so their agreement shows little, and RPBE has no dispersion, so it binds large fragments too weakly. A star marks what is adsorbed. Each fragment is alone in its cell on a clean face, where a film that grows is crowded and rough. Energies are electronic, with no zero-point energy unless they say so. The slab is Al72Cu66, with its lowest 96 atoms held, in a cell of 1.48 nm² by 30 Å, with a dipole correction. Its k-mesh is 2×2 shifted for structures and 3×3 shifted for energies, which are extrapolated from a Gaussian smearing of 0.2 eV. Each energy had a search for lower electronic states. rev-vdW-DF2's also tested for a magnet, and the other methods have spin only where it found one. Wavenumbers are with the slab held still, so by the reduced mass the stretch of a bond to one of its atoms is too low, by up to about half where that atom is much the lighter. Reactants and products are each at their lowest found, and apart, from runs that aren't among those timed here. Free molecules and solids were relaxed in rev-vdW-DF2 too, in cells and meshes of their own, and each method has one cutoff for them and the slab. Atoms count as bonded within 1.22 times the sum of their covalent radii plus 0.1 Å, and hollows of different stacking aren't told apart.", "search": "The learned potential PET-MAD began 32 scans, and refined the lowest, which it also tried at 24 other places. Another learned potential climbed from 32 copies of the lowest tops. DFT tried 1 of the lowest paths, and a lower one may exist. Moves between sites and conformers are taken to be faster than the step. One calculator jumped between all these structures, which is the likely cause of any warning on its trajectory's energy.", "known_errors": ["Against 15 barriers of small molecules on Ru, Rh, Ir and NiAl, derived from measurements (three are those of functionals that match molecular beams, one of them RPBE), the mean absolute error was 0.41 eV (46% of the mean size) in rev-vdW-DF2, 0.50 (55%) in r²SCAN+rVV10, 0.35 (39%) in optB88-vdW and 0.16 (18%) in RPBE. On average rev-vdW-DF2 put the 7 from the gas 0.56 eV (77%) too low, the 5 splittings on the surface 0.29 eV (31%) too low and the 3 recombinations 0.28 eV (22%) too high. In rev-vdW-DF2, 29 differences between them of over 0.2 eV (0.87 on average) were 58% off, and 86% had the right sign. So rev-vdW-DF2 missed our pass mark (0.2 eV and 25%, with differences under 50% off and 85% right in sign). RPBE met it. Trends between faces are barely tested. No measured case had a halogen, a precursor or a large ligand, or was on Mo or a silicide.", "In all 26 whole reactions that were checked against tabulated enthalpies (of metal halides, carbonyls and RuO₄), all four methods put the way from the gaseous precursor to the film too far uphill, by a mean 1.6 to 1.9 eV a molecule (47% to 57% of the mean size). Their spread doesn't show this error, and how it's shared among the steps is unknown.", "A random 162 steps were searched again on PET-MAD alone, about three times as hard and from another seed. In rev-vdW-DF2 its top was over 0.1 eV lower (about 14% of a typical barrier) in 24, and that much higher in 11. Only 10 of the lower ones were converged saddles that lead to the products, and those were at most 0.5 eV lower.", "As a test of the program alone, VASP made r²SCAN+rVV10 single points on the same structures for 1099 steps of smaller fragments without spin. Its barriers differed from our DFT code's by a mean 0.004 eV (0.6% of their mean size), and by at most 0.03."], "outcome": "On the lowest proposed path DFT found no saddle, and its products relaxed straight back to the reactants. The path may rise further, so the barrier is a lower bound for it. The top is no stationary point: DFT relaxed it with its reacting coordinates held where PET-MAD's path was highest, and with springs on any other bond within the adsorbate that was about to part.", "top_above_the_reactants_eV": {"rev-vdW-DF2": 1.34, "r²SCAN+rVV10": 1.42, "optB88-vdW": 1.43, "RPBE": 1.08, "range": "0.35 eV, 27% of their mean size (0.09 eV without RPBE)"}, "top_above_the_free_molecule_eV": {"rev-vdW-DF2": -1.83, "r²SCAN+rVV10": -1.96, "optB88-vdW": -2.0, "RPBE": 0.36, "range": "2.36 eV, 153% of their mean size (0.17 eV without RPBE)", "signs": "differ, but only by RPBE's"}, "reaction_energy_eV": {"rev-vdW-DF2": 0.19, "r²SCAN+rVV10": 0.17, "optB88-vdW": 0.29, "RPBE": -0.27, "range": "0.56 eV, 243% of their mean size (0.12 eV without RPBE)", "signs": "differ, but only by RPBE's"}, "rates": {"about": "By transition-state theory, at kT/h over the highest in free energy of the top and the two sides, with no tunnelling, diffusion or count of equivalent paths. Where two fragments meet, a constant is per site, and is to be multiplied by both coverages. The adsorbate's atoms vibrate harmonically on a rigid slab, with imaginary modes and those under 50 cm⁻¹ raised to that, which understates the entropy of what is loosely bound.", "°C": [200, 300, 400], "forward": {"rev-vdW-DF2_zero_point_change_to_the_top_eV": -0.04, "rev-vdW-DF2_prefactor_over_the_top_at_300_°C_per_s": "3.4e+13", "log10_rate_constant_per_s": {"rev-vdW-DF2": [-0.3, 2.2, 3.9], "r²SCAN+rVV10": [-1.2, 1.4, 3.3], "optB88-vdW": [-1.3, 1.3, 3.2], "RPBE": [2.4, 4.4, 5.8], "range": [3.7, 3.1, 2.6], "range_without_RPBE": [1.0, 0.9, 0.7]}}, "backward": {"rev-vdW-DF2_zero_point_change_to_the_top_eV": -0.06, "rev-vdW-DF2_prefactor_over_the_top_at_300_°C_per_s": "1.4e+12", "log10_rate_constant_per_s": {"rev-vdW-DF2": [0.6, 2.6, 4.0], "r²SCAN+rVV10": [-0.5, 1.7, 3.3], "optB88-vdW": [0.6, 2.6, 4.1], "RPBE": [-1.6, 0.8, 2.5], "range": [2.2, 1.8, 1.6], "range_without_RPBE": [1.1, 0.9, 0.8]}}, "from_the_gas": {"about": "Of an ideal gas that is trapped at every collision, and then either leaves or takes this step, on 15 sites a nm².", "collisions_per_site_and_s_at_10_Pa": [5500.0, 5000.0, 4600.0], "log10_chance_per_collision": {"rev-vdW-DF2": [0.0, 0.0, 0.0], "r²SCAN+rVV10": [0.0, 0.0, 0.0], "optB88-vdW": [0.0, 0.0, 0.0], "RPBE": [-12.3, -11.5, -10.9], "range": [12.3, 11.5, 10.9], "range_without_RPBE": [0.0, 0.0, 0.0]}}}, "in_rev-vdW-DF2": {"apart": {"Al(N(CH3)2)2(acac)*": "Al to 2 Al; O to 1 Al (×2); C to 1 Al; N to 1 Al", "Al(N(CH3)2)2*": "Al to 3 Al and 2 Cu; N to 1 Al (×2)", "acac*": "O to 1 Al (×2)"}, "along_the_path": {"before": {"eV_against_the_top_on_the_structures_mesh": -1.14, "parting_Al1–O15_Å": 1.86, "bonded": "C to 1 Cu; O to 1 Al (×2); N to 1 Al"}, "top": {"eV_against_the_top_on_the_structures_mesh": 0.0, "parting_Al1–O15_Å": 2.9, "bonded": "Al to 2 Al and 1 Cu; C to 1 Al and 1 Cu; O to 1 Al (×2); C to 1 Al; N to 1 Al"}}, "at_the_top": {"bonds_to_the_slab_Å": {"Al1–Cu(s)": [2.36], "Al1–Al(s)": [2.83, 3.12], "C6–Cu(s)": [2.17], "C6–Al(s)": [2.5], "O7–Al(s)": [1.79], "C8–Al(s)": [2.4], "O15–Al(s)": [1.8], "N20–Al(s)": [2.04]}, "own_bonds_Å": {"C2–C6": 1.52, "C6–O7": 1.41, "C6–C8": 1.49, "C8–C10": 1.39, "C10–C11": 1.5, "C10–O15": 1.32, "Al1–N20": 1.96, "C16–N20": 1.48, "N20–C21": 1.49, "Al1–N29": 1.79, "C25–N29": 1.45, "N29–C30": 1.45}, "bader_charge_e": -1.55, "bader_charges_e": {"Al1": 2.01, "C2": 0.04, "C6": 0.37, "O7": -1.3, "C8": -0.28, "C10": 0.61, "C11": 0.01, "O15": -1.37, "C16": 0.28, "N20": -1.5, "C21": 0.27, "C25": 0.35, "N29": -1.41, "C30": 0.36}, "work_function_eV": {"clean": 4.1, "with_it": 3.57}, "d_band_centre_of_the_bonded_atoms_when_clean_eV": -3.42, "largest_move_of_a_slab_atom_Å": 0.32, "wavenumbers_cm-1": "39 60 63 70 73 88 100 112 129 143 168 174 178 184 194 204 216 226 229 234 245 253 265 279 288 316 357 359 379 396 427 460 461 506 539 586 638 646 793 840 876 894 951 975 990 996 1007 1013 1052 1054 1074 1076 1084 1121 1135 1155 1158 1193 1203 1257 1334 1338 1342 1386 1392 1401 1407 1411 1413 1417 1417 1420 1423 1427 1428 1438 1446 1455 1465 1499 2854 2862 2878 2878 2878 2891 2893 2895 2943 2955 2959 2963 2967 2987 3009 3009 3024 3037 3052", "structure_Å": "Al1 0.00 0.00 2.22; C2 -5.50 -0.21 2.96; H3 -6.45 0.35 3.05; H4 -5.00 -0.22 3.95; H5 -5.73 -1.25 2.69; C6 -4.56 0.43 1.94; O7 -3.39 -0.34 1.79; C8 -4.34 1.86 2.23; H9 -5.18 2.35 2.74; C10 -3.13 2.55 2.32; C11 -3.05 3.87 3.04; H12 -2.46 4.59 2.44; H13 -4.04 4.28 3.27; H14 -2.49 3.72 3.98; O15 -1.98 2.09 1.87; C16 -1.47 -2.60 2.78; H17 -1.47 -2.57 3.88; H18 -2.38 -2.10 2.42; H19 -1.49 -3.67 2.48; N20 -0.25 -1.95 2.25; C21 0.92 -2.56 2.93; H22 1.86 -2.09 2.58; H23 0.98 -3.63 2.69; H24 0.84 -2.43 4.02; C25 0.65 2.10 3.99; H26 1.51 2.18 4.68; H27 -0.16 2.74 4.38; H28 0.96 2.52 3.02; N29 0.22 0.72 3.85; C30 -0.22 0.16 5.11; H31 -0.57 -0.88 4.99; H32 -1.05 0.74 5.55; H33 0.60 0.15 5.86; Cu(s) 0.70 0.49 0.02; Al(s) -0.03 -2.00 0.22; Al(s) -1.36 1.93 0.18; Al(s) -3.53 -0.93 0.10; Cu(s) -5.60 0.47 0.04; Al(s) -4.80 2.84 0.08"}}, "notes": ["Whatever has over nine atoms other than H is in a wider cell than the rest. Each energy is taken against its own cell's clean slab.", "No barrier was sought between the gas and its adsorbed state."], "run_times": ["a search for a fragment's poses with the learned potential PET-MAD (171 atoms): 1,847 s on 16 vCPUs (AMD EPYC).", "a search for a step's saddles with the learned potential PET-MAD (171 atoms): 3,590 s on 16 vCPUs (AMD EPYC).", "rev-vdW-DF2 search for a saddle and its ends in our DFT code, with the learned potential PET-MAD choosing the steps, 2 runs (171 atoms): 346 to 1,923 s each on 16 vCPUs (AMD EPYC).", "rev-vdW-DF2 relaxation of a slab in our DFT code (138 atoms): 83 s on 16 vCPUs (AMD EPYC).", "rev-vdW-DF2 single point on a slab in our DFT code, with a search for lower electronic states, 2 runs (138 atoms): 58 to 892 s each on 16 vCPUs (AMD EPYC, Intel Xeon).", "r²SCAN+rVV10 single point on a slab in our DFT code, with a search for lower electronic states, 2 runs (138 to 171 atoms): 311 to 374 s each on 16 vCPUs (AMD EPYC).", "optB88-vdW single point on a slab in our DFT code, with a search for lower electronic states, 2 runs (138 to 171 atoms): 238 to 412 s each on 16 vCPUs (Intel Xeon).", "RPBE single point on a slab in our DFT code, with a search for lower electronic states, 2 runs (138 to 171 atoms): 106 to 166 s each on 16 vCPUs (Intel Xeon).", "searches for saddles and their ends with a learned potential, and not DFT (171 atoms): 27 s on one shared H100.", "a run of our DFT code that needed more memory (171 atoms): 645 s on 16 vCPUs (AMD EPYC).", "rev-vdW-DF2 single point on a slab in our DFT code, with a search for lower electronic states (171 atoms): 444 s on 32 vCPUs (AMD EPYC).", "rev-vdW-DF2 force constants of an adsorbate by finite differences in our DFT code, 6 runs (171 atoms): 1,219 to 3,177 s each on 16 vCPUs (AMD EPYC, Intel Xeon)."]}